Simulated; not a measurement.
{"formula": "HgZnO2", "space_group": "R-3m", "property": "relaxed structure and formation energy", "method": {"name": "r²SCAN", "program": "our DFT code", "known_error": "On oxides and halides in our tests, it missed measured formation enthalpies by 0.07 eV per atom and volumes by 1% on average. Its competing phases and elements may have used any of our builds. Put on one zero, their energies agreed within 0.13 meV per atom in nine of ten, but about one magnetic run in fifty ended in another state."}, "notes": ["A learned potential took the relaxation's first steps, and DFT finished it. No distortion of lower symmetry was looked for, except any that an order of spins or orbitals brings, so the crystal may be unstable against one.", "The values with spin–orbit coupling rest on a further run, with no atom moved. All the others leave it out. In our tests on six compounds, our DFT code and VASP differed by 0.01 eV per atom on average in the coupling's effect on the formation energy.", "The hull is built from a list of measured and predicted phases of these elements, in the same method. Most of those were relaxed by a learned potential and then loosely by DFT, which in a few left the potential's cell as it was.", "The formation energy is relative to solid Hg, hcp Zn and O₂ molecules.", "The gap of an oxide of Zn, Cd, In or tetravalent Sn in r²SCAN is often half the real one."], "values": {"formation_energy_eV_per_atom": -0.961, "energy_above_hull_meV_per_atom": 58, "cohesive_energy_eV_per_atom": 2.87, "band_gap_eV": 1.06, "gap_is_direct": false, "least_direct_gap_eV": 1.11, "density_g_per_cm3": 9.2, "volume_Å3_per_atom": 13.45, "magnetic_order": "none", "formation_energy_with_spin_orbit_eV_per_atom": -0.975, "band_gap_with_spin_orbit_eV": 1.12, "least_direct_gap_with_spin_orbit_eV": 1.15, "dimensions_of_bonding": 3, "is_polar": false, "nearest_neighbours_Å": {"Hg–O": 1.98, "Zn–O": 2.12}, "neighbours": {"Hg": "2 O at 1.98 Å (180° apart)", "Zn": "6 O at 2.12 Å [ZnO₆ octahedron, angles 82 to 98°]", "O": "1 Hg at 1.98 Å and 3 Zn at 2.12 Å"}, "shortest_distances_of_other_pairs_Å": {"Hg–Hg": 3.21, "Zn–Zn": 3.21, "Hg–Zn": 3.54}, "lowest_mixture_of_other_formulas": [{"formula": "HgO", "space_group": "Pnma", "share_of_atoms": 0.5, "formation_energy_eV_per_atom": -0.403, "structure_is_from": "the Materials Project"}, {"formula": "ZnO", "space_group": "P6_3mc", "share_of_atoms": 0.5, "formation_energy_eV_per_atom": -1.636, "structure_is_from": "the Materials Project"}], "energy_above_that_mixture_meV_per_atom": 58}, "structure": {"cell": {"a": 3.207, "c": 18.123}, "sites": [["Hg", "3a", 0, 0, 0], ["Zn", "3b", 0, 0, 0.5], ["O", "6c", 0, 0, 0.1095]], "relaxed_in": "r²SCAN", "before_relaxation": {"source": "a calculated one from the Alexandria database", "space_group": "R-3m", "cell": {"a": 3.28, "c": 18.357}, "sites": [["Hg", "3a", 0, 0, 0], ["Zn", "3b", 0, 0, 0.5], ["O", "6c", 0, 0, 0.1103]]}}, "notes_on_the_results": {"notes": ["Through its 6 O, Zn shares edges with 6 Zn. That count leaves out Hg.", "Another structure of this formula, one built by analogy with a form of HgCdO₂, in space group C2/m, is level with the crystal, and has nearly the same volume.", "The relaxed crystal is itself among the listed phases, one built by analogy with a form of HgCdO₂.", "No moments survive from a start with parallel spins.", "The band gap is indirect, from the zone-boundary point k = (0, 0.5, 1) to Γ. The least direct gap lies at Γ. Here k is in the reciprocal axes of the conventional cell."]}, "run_times": {"relaxation_and_ground_state": ["The learned potential PET-MAD, first guess at the structure, which DFT may not use (4 atoms): 15 s on 4 vCPUs (Intel Xeon).", "Our DFT code, r²SCAN single point, 3 runs (4 atoms): from 3 s (196 k-points, spin-polarised) to 6 s (722 k-points) on 4 vCPUs, summing to 12 s.", "Our DFT code, r²SCAN relaxation (4 atoms, 196 k-points, 6 steps): 7 s on 4 vCPUs (Intel Xeon Platinum 8488C).", "Our DFT code, r²SCAN single point with band energies, 2 runs (4 atoms, 196 k-points): 3 s (bands at 28 k-points) and 4 s (bands at 151 k-points) on 4 vCPUs.", "Our DFT code, r²SCAN+SOC single point with band energies (4 atoms, 108 k-points, bands at 7 k-points): 7 s on 4 vCPUs (Intel Xeon Platinum 8259CL).", "Together these used 3.2 vCPU-minutes."]}}